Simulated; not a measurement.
{"formula": "Y3Ag3Ge2Si", "space_group": "P-62m", "property": "orbital make-up of the electronic states", "method": {"name": "r²SCAN, with Löwdin's projections of the states", "program": "our DFT code", "known_error": "In our tests on 61 crystals, our DFT code and VASP agreed within 0.05 eV on a centre and 1 point on a share nine times in ten, but another choice of orbitals often changes a share by 10 to 60% of itself, and typically moves a centre by 0.1 eV, or by 0.3 for an early metal's d and 0.7 for a metal's p."}, "notes": ["Our DFT code projects the states on free atoms' orbitals, made orthogonal by Löwdin's method, and our own script averages over energy, so counts and shares are approximate.", "A shell's centre is the mean energy of the middle 80% of its filled states, over all its element's atoms, and its marks are the means around their 10% and 90% points. Its count includes its share of the bonds, so a formally empty shell has one too.", "Energies are from the Fermi level, and states are counted down to −12 eV, or −17 for Y 4d, Ge 4s, Ge 4p and Si 3p. A shell may have gaps between its marks, so its centre is a mean and needn't be a level. Weight in a distant band can pull a mark far out, and the centre too.", "Densities of states are of both spins, and are converged to about 5%, except beside narrow peaks and in dips. Those at the Fermi level are averaged over about 0.1 eV, so beside a steep edge they take in its tail.", "The rest of the states lies in shells that aren't named, such as most elements' outer s, or in no orbital, as between the atoms. Most metals' empty p shells aren't projected on, so their neighbours' counts and shares take in part of that weight.", "The d shell of Y is wide enough to take in part of the neighbours' states, so its weight in the filled states and at the Fermi level can be too high."], "values": {"filled_shells": {"Y 4d": {"electrons_per_atom": 2.1, "centre_eV": -2.62, "lower_mark_eV": -7.4, "upper_mark_eV": -0.7}, "Ag 4d": {"electrons_per_atom": 9.7, "centre_eV": -5.36, "lower_mark_eV": -6.1, "upper_mark_eV": -4.2}, "Ge 4s": {"electrons_per_atom": 1.4, "centre_eV": -8.9, "lower_mark_eV": -9.6, "upper_mark_eV": -5.3}, "Ge 4p": {"electrons_per_atom": 3.3, "centre_eV": -2.51, "lower_mark_eV": -5.3, "upper_mark_eV": -1.0}, "Si 3p": {"electrons_per_atom": 3.4, "centre_eV": -2.78, "lower_mark_eV": -6.1, "upper_mark_eV": -0.7}}, "states_at_the_fermi_level_per_eV_per_atom": 0.1, "mean_states_per_eV_per_atom_in_ranges_from_the_fermi_level": {"−1.5 to 0 eV": 0.41, "−0.3 to 0 eV": 0.1, "0 to 0.3 eV": 0.11, "0 to 1.5 eV": 0.47}, "shares_at_the_fermi_level_percent": {"Y 4d": 68, "Si 3p": 15, "Ge 4p": 5, "Ag 4d": 5, "the rest": 7}, "states_at_the_fermi_level_per_eV_per_atom_of_its_element": {"Y 4d": 0.21, "Ag 4d": 0.014, "Ge 4s": 0.002, "Ge 4p": 0.023, "Si 3p": 0.14}}, "structure": {"cell": {"a": 7.115, "c": 4.186}, "sites": [["Y", "3f", 0.4157, 0, 0], ["Ag", "3g", 0.7559, 0, 0.5], ["Ge", "2d", "1/3", "2/3", 0.5], ["Si", "1a", 0, 0, 0]], "relaxed_in": "r²SCAN", "starting_structure": "a calculated one from the Open Quantum Materials Database"}, "ground_state": {"method": "r²SCAN", "program": "our DFT code", "energy_above_hull_meV_per_atom": 0, "magnetic_order": "none"}, "notes_on_the_results": {"notes": ["Within 1.5 eV of the Fermi level the density of states, per eV and atom and averaged over about 0.1 eV, is highest (0.82) at the lower end of that range. Within 1.5 eV of the Fermi level it is lowest (0.087) at −0.05 eV."]}, "run_times": {"this_property": ["Our DFT code, r²SCAN single point with density of states (9 atoms, 324 k-points, 1,936-point k-mesh for the density of states): 21 s on 16 vCPUs (AMD EPYC)."]}}